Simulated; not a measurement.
{"formula": "YNi4In8", "space_group": "I4/mmm", "property": "optical response and colour of a metal", "method": {"name": "r²SCAN", "program": "dft", "known_error": "In our tests on 21 metals, its reflectance near 633 nm missed the measured one by 4 percentage points in the median, but by 19 to 28 in copper, TiN and AuAl₂, and in an earlier test by 38 in VN."}, "notes": ["The spectrum is that of independent particles, without local fields or spin–orbit coupling. The free electrons' damping isn't calculated, but taken as 0.1 eV. The transitions between bands are smeared by 0.1 eV, and their lifetimes, which would smooth peaks and dips, are left out.", "A reflectance is a flat surface's at normal incidence, and the colour is that of its mirror reflection in daylight. They and ε are means over polarisations. The film is free-standing and has that mean ε, and the sunlight is AM1.5G. The sphere is far smaller than the wavelength, and a value for a range is a mean over photon energy. The dip is the lowest clear local minimum from 390 to 750 nm, and its place is only rough.", "The lowest plasmon is taken as the first energy at which ε₁ rises through zero with an ε₂ under 2, or under 5 if that zero is sharp. The strongest peak of energy loss can lie far higher. Over 8 eV ε₁ often grazes zero, so the plasmon can be many eV wide, and another zero could have counted. Its energy hasn't been tested against measurement."], "values": {"unscreened_plasma_energy_of_free_electrons_eV": 4.14, "least_unscreened_plasma_energy_over_polarisations_eV": 3.97, "polarisation_of_plasmon_and_onset": "none, as they are those of the mean ε", "lowest_plasmon_eV": 12.81, "interband_onset_eV": null, "reflectance_percent": {"450 nm": 51, "550 nm": 56, "633 nm": 55, "650 nm": 54}, "permittivity_at_633_nm": {"ε1": 4.5, "ε2": 25}, "dip_in_reflectance": {"wavelength_nm": 420, "reflectance_percent": 50}, "interband_ε2": {"0.5 eV": 61, "0.75 eV": 46, "1 eV": 37, "1.25 eV": 24, "1.5 eV": 21, "2 eV": 25, "3 eV": 17, "5 eV": 9.1}, "colour_CIELAB": {"L*": 79, "a*": -2, "b*": 4, "C*": 4}, "sunlight_absorbed_by_an_opaque_piece_percent": 42, "daylight_through_a_10_nm_film_percent": 19, "width_of_hyperbolic_range_eV": 0.0, "absorption_of_a_small_sphere_in_water_um2_per_um3": {"400 to 700 nm": 13, "700 to 1350 nm": 5.6}, "mean_interband_ε2_from_800_to_2500_nm": 36}, "structure": {"cell": {"a": 9.275, "c": 5.597}, "sites": [["Y", "2a", 0, 0, 0], ["Ni", "8f", 0.25, 0.25, 0.25], ["In", "8i", 0.3328, 0, 0], ["In", "8j", 0.2781, 0.5, 0]], "relaxed_in": "r²SCAN", "starting_structure": "a guess, made by putting other elements into a known structure and scaling its cell"}, "ground_state": {"method": "r²SCAN", "program": "dft", "energy_above_hull_meV_per_atom": 106, "magnetic_order": "none"}, "notes_on_the_results": {"notes": ["The free electrons' plasma energy is 4.14 eV (4.2 across c and 4.0 along c). The mean ε₁ first rises through zero at 1.47 eV, but with an ε₂ of 21 that is too damped to count as a plasmon. The lowest zero that is sharp, or has little loss, is the plasmon at 12.81 eV.", "The mean ε₂ of the transitions between bands is already over 1 at 0.3 eV, the lowest energy that is looked at, so no onset is given. A clear window, in which it stays under 1 just above the plasmon, is looked for only where the plasmon lies under 5 eV.", "The absorption of a small sphere of it in water has no strong, clear peak between 0.5 and 5 eV, but rises to 49 μm² per μm³ by 5 eV. The sphere's plasmon needs ε₁ near −3.5 and a small ε₂.", "From 2.55 eV to 2.84 eV, ε₁ is negative for one polarisation and positive for another, and that is the widest of several such stretches. But to count as hyperbolic it has to be larger in size than ε₂ in both, and no such range is 0.05 eV wide. Within that stretch it comes nearest at 2.64 eV, where ε is −0.54 + 19i across c and 0.93 + 17i along c."]}, "run_times": {"this_property": ["r²SCAN single point with independent-particle optics (13 atoms, 256 k-points, 128-point k-mesh for the optics, 191 bands, k·p interpolation between the k-points): 3.9 min on 4 vCPUs (Intel Xeon)."]}}